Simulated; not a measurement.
{"material": "amorphous Al₈₅Mg₉Hf₆ oxide", "family": "amorphous high-κ oxides", "design": {"base": "Al", "second": "Hf", "second_percent": 6, "third": "Mg", "third_percent": 9, "fourth": null, "fourth_percent": 0, "nitrogen": 0}, "nominal_atomic_percent": {"Al": 34.21, "Hf": 2.41, "Mg": 3.62, "O": 59.76}, "method": "One cell of this glass, which learned potentials quenched from the melt and DFT then relaxed. One cell's values scatter about the glass's. Springs kept the hot anions from pairing. So fast a quench leaves more disorder than a real glass has, and the composition may really crystallise or unmix. VASP then calculated the cells in r²SCAN+rVV10 at one k-point, without spin. A cell counts as relaxed if no force is over 0.15 eV/Å. A learned potential proposes how the ions follow a strain or a field, and directions in which it slides are pinned. That can leave one cell's modulus a fifth too high. The moduli are Voigt's averages, an upper bound. Neighbours are counted within 1.32 times the cation's usual distance to its three nearest anions, and their means are over the cations. The mean bond length averages each kind of bond's median. The formation energy is from the elements' crystals and molecules, whose runs had their own cutoff and k-meshes, with no correction. The electrons' responses are plain r²SCAN's. The spectrum is of independent electrons on a finer mesh, with the empty bands raised by HSE06's shift. Tauc's line is fitted where α is 30,000 to 200,000 per cm, and no gap is given where it ends well below the cells' lowest transitions. The index is at 633 nm, from ε∞ in a finite field, with that spectrum's dispersion.", "check_against_measurements": {"summary": "Against measurements on dense films and bulk glasses of oxides and oxynitrides, this method's mean error, and its root-mean-square error in a change, were: density 1% low and 5% (45 cases); Young's modulus 18% low and 21% (29 cases); index 1% high and 3% (34 cases); dielectric constant κ 3% low and 37% (76 cases); Tauc gap 13% low and 23% (31 cases, and 1 with no value). Over amorphous materials of all sorts, they were 1% high and 2% for 50 bond lengths, and 1% high and 13% for 53 coordination numbers. No formation energy or thermal conductivity was compared.", "properties": {"density": {"bar": "met", "least_change_taken_as_resolved": "12%"}, "Young's modulus": {"bar": "missed, with an error in a change of 21% (23% among films), against a bar of 11% and 64% for predicting no change", "least_change_taken_as_resolved": "26%"}, "refractive index": {"bar": "missed, with an error in a change of 4.1% among films, against a bar of 3.5% and 19% for predicting no change", "least_change_taken_as_resolved": "7%"}, "dielectric constant κ": {"bar": "missed, with an error in a change of 37% (45% among films), against a bar of 15% and 90% for predicting no change", "least_change_taken_as_resolved": "57%"}, "Tauc gap": {"bar": "missed, with an error in a change of 23%, against a bar of 9% and 39% for predicting no change", "least_change_taken_as_resolved": "26%"}, "mean bond length": {"bar": "missed, with an error in a change of 2.7% among films, against a bar of 2% and 22% for predicting no change", "least_change_taken_as_resolved": "4%"}, "mean coordination number": {"bar": "missed, with an error in a change of 13% (15% among films), against a bar of 10% and 69% for predicting no change", "least_change_taken_as_resolved": "17%"}}}, "atoms_in_the_cell": {"Al": 34, "Hf": 2, "Mg": 4, "O": 59}, "density_g_per_cm3": 3.596, "youngs_modulus_gpa": 129.168, "mean_coordination": 4.65, "mean_bond_length_angstrom": 1.844, "formation_energy_ev_per_atom": -3.237, "static_dielectric_constant": 9.826, "refractive_index": 1.702, "tauc_gap_ev": 5.75, "bulk_modulus_gpa": 97.228, "shear_modulus_gpa": 50.512, "electronic_dielectric_constant": 2.851, "hse06_gap_between_levels_at_gamma_ev": 5.489, "failures": [], "structure_from_the_learned_potential": {"cubic_cell_side_angstrom": 10.238, "positions_angstrom": {"Al": [[7.806, 8.129, 3.808], [1.274, 2.793, 8.535], [6.322, 10.192, 1.626], [4.427, 7.089, 7.821], [1.806, 4.797, 4.556], [4.228, 7.212, 5.006], [1.566, 3.973, 1.539], [2.309, 9.344, 7.63], [6.813, 2.179, 9.791], [6.482, 5.362, 3.515], [6.058, 0.04, 4.379], [9.87, 8.185, 7.897], [9.333, 9.682, 1.837], [2.488, 0.642, 0.082], [8.099, 2.984, 4.988], [10.133, 5.552, 9.546], [0.331, 2.181, 3.477], [3.05, 5.766, 9.805], [9.826, 2.183, 0.513], [5.909, 1.98, 6.9], [6.218, 2.503, 2.683], [5.042, 10.017, 8.894], [3.607, 0.143, 5.248], [1.212, 1.844, 6.038], [3.536, 4.241, 6.898], [8.126, 7.968, 0.062], [4.872, 7.87, 0.526], [1.261, 8.193, 0.181], [3.497, 1.714, 2.638], [8.897, 2.989, 7.858], [6.972, 8.064, 6.968], [4.182, 3.489, 0.782], [9.561, 5.768, 6.412], [3.565, 6.226, 2.59]], "Hf": [[6.661, 5.262, 10.152], [6.736, 5.005, 6.858]], "Mg": [[8.862, 4.858, 2.406], [9.329, 9.826, 5.217], [1.494, 7.493, 5.532], [2.889, 9.035, 2.881]], "O": [[5.448, 6.764, 6.259], [2.685, 7.382, 4.025], [6.918, 4.308, 2.113], [8.623, 6.059, 0.113], [9.278, 3.427, 3.685], [3.041, 7.941, 6.797], [7.13, 1.718, 4.053], [3.417, 5.482, 8.115], [4.528, 3.232, 2.571], [3.283, 0.032, 8.815], [2.547, 3.996, 0.047], [7.879, 6.445, 3.391], [7.398, 9.065, 5.45], [5.935, 6.091, 8.501], [9.31, 8.964, 3.443], [1.035, 8.851, 8.77], [5.622, 3.486, 10.032], [1.991, 9.521, 1.09], [2.482, 2.901, 7.295], [1.496, 3.104, 4.806], [3.736, 7.478, 9.475], [4.59, 9.001, 4.743], [9.851, 8.322, 0.749], [8.209, 8.383, 8.472], [5.236, 9.593, 0.344], [10.102, 3.93, 1.104], [1.384, 6.381, 0.037], [6.769, 1.651, 1.219], [8.561, 2.089, 9.519], [0.06, 4.014, 8.762], [10.159, 6.437, 7.967], [4.982, 6.205, 3.648], [7.563, 4.169, 8.568], [2.124, 5.122, 2.767], [4.304, 5.429, 0.92], [5.184, 3.591, 6.96], [9.783, 1.156, 1.958], [3.235, 5.224, 5.476], [1.777, 2.462, 2.373], [1.108, 1.675, 9.904], [7.841, 9.565, 0.871], [0.113, 1.957, 7.415], [6.62, 9.151, 3.052], [2.262, 0.338, 6.354], [7.995, 6.635, 6.441], [5.531, 8.709, 7.851], [3.673, 1.686, 0.804], [2.766, 0.541, 3.762], [6.785, 4.3, 4.873], [3.791, 7.764, 1.827], [5.143, 0.816, 2.893], [10.236, 1.166, 4.865], [0.115, 8.625, 6.305], [6.507, 7.228, 0.573], [8.857, 4.177, 6.387], [7.629, 2.185, 6.632], [5.098, 0.972, 5.738], [0.528, 5.858, 5.182], [5.946, 1.239, 8.536]]}}, "structure_relaxed_by_dft": {"cubic_cell_side_angstrom": 10.226, "positions_angstrom": {"Al": [[7.798, 8.117, 3.815], [1.279, 2.791, 8.527], [6.324, 10.187, 1.622], [4.429, 7.083, 7.812], [1.804, 4.797, 4.543], [4.219, 7.19, 4.998], [1.557, 3.974, 1.527], [2.297, 9.335, 7.628], [6.812, 2.198, 9.765], [6.478, 5.35, 3.509], [6.047, 0.029, 4.375], [9.852, 8.177, 7.894], [9.336, 9.66, 1.843], [2.484, 0.644, 0.082], [8.109, 2.975, 4.979], [10.116, 5.538, 9.54], [0.337, 2.185, 3.473], [3.049, 5.757, 9.787], [9.813, 2.171, 0.514], [5.904, 1.974, 6.883], [6.212, 2.497, 2.681], [5.035, 10.017, 8.883], [3.6, 0.131, 5.246], [1.216, 1.848, 6.033], [3.535, 4.237, 6.882], [8.115, 7.954, 0.074], [4.862, 7.868, 0.527], [1.269, 8.174, 0.192], [3.488, 1.715, 2.64], [8.894, 2.978, 7.853], [6.959, 8.048, 6.968], [4.176, 3.474, 0.775], [9.547, 5.767, 6.401], [3.563, 6.21, 2.579]], "Hf": [[6.637, 5.259, 10.153], [6.736, 4.988, 6.855]], "Mg": [[8.856, 4.867, 2.397], [9.302, 9.833, 5.227], [1.488, 7.493, 5.523], [2.889, 9.022, 2.877]], "O": [[5.442, 6.748, 6.25], [2.678, 7.372, 4.019], [6.911, 4.3, 2.102], [8.606, 6.05, 0.117], [9.274, 3.436, 3.671], [3.038, 7.938, 6.794], [7.126, 1.713, 4.051], [3.433, 5.475, 8.101], [4.522, 3.233, 2.57], [3.276, 0.036, 8.805], [2.546, 3.989, 0.04], [7.87, 6.435, 3.385], [7.376, 9.059, 5.452], [5.944, 6.095, 8.485], [9.304, 8.953, 3.454], [1.032, 8.833, 8.77], [5.602, 3.485, 10.007], [1.986, 9.518, 1.091], [2.477, 2.899, 7.279], [1.509, 3.101, 4.797], [3.731, 7.471, 9.461], [4.581, 8.982, 4.727], [9.846, 8.291, 0.763], [8.192, 8.362, 8.47], [5.231, 9.586, 0.344], [10.084, 3.925, 1.089], [1.384, 6.361, 0.039], [6.759, 1.658, 1.207], [8.56, 2.068, 9.502], [0.063, 4.007, 8.747], [10.137, 6.43, 7.961], [4.98, 6.197, 3.634], [7.546, 4.139, 8.578], [2.119, 5.121, 2.755], [4.311, 5.421, 0.91], [5.179, 3.586, 6.935], [9.775, 1.15, 1.964], [3.233, 5.227, 5.462], [1.772, 2.466, 2.364], [1.107, 1.673, 9.892], [7.843, 9.552, 0.877], [0.118, 1.952, 7.408], [6.618, 9.139, 3.047], [2.249, 0.333, 6.346], [7.983, 6.631, 6.422], [5.521, 8.702, 7.845], [3.668, 1.682, 0.809], [2.757, 0.542, 3.76], [6.787, 4.291, 4.864], [3.758, 7.745, 1.808], [5.136, 0.814, 2.889], [10.197, 1.194, 4.873], [0.109, 8.622, 6.302], [6.492, 7.224, 0.579], [8.844, 4.176, 6.389], [7.625, 2.182, 6.624], [5.088, 0.964, 5.728], [0.531, 5.852, 5.177], [5.932, 1.25, 8.522]]}}, "run_times": ["melt and quench on the learned potential PET-MAD-S 1.6 (with VASP's single points, to correct its pressure), 6 runs (99 to 100 atoms): 5,921 to 9,956 s each on 4 vCPUs (AMD EPYC).", "r²SCAN+rVV10 relaxation in VASP, 6 runs (99 to 100 atoms): 208 to 399 s each on 16 vCPUs (AMD EPYC, Intel Xeon).", "r²SCAN response to a field in VASP, 4 runs (99 to 100 atoms): 483 to 1,005 s each on 16 vCPUs (AMD EPYC, Intel Xeon).", "r²SCAN+rVV10 force constants in VASP, 4 runs (99 to 100 atoms): 478 to 886 s each on 16 vCPUs (AMD EPYC).", "r²SCAN+rVV10 elastic constants in VASP, 6 runs (99 to 100 atoms): 649 to 1,385 s each on 16 vCPUs (AMD EPYC).", "HSE06 levels in VASP, 4 runs (99 to 100 atoms): 119 to 130 s each on 16 vCPUs (AMD EPYC).", "r²SCAN optical spectrum in VASP, 4 runs (99 to 100 atoms): 450 to 722 s each on 16 vCPUs (AMD EPYC)."]}